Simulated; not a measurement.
{"step": "Ir(chd)* + O* → Ir(cyclo[CH2CHCHCHCHCH])* + OH*", "abbreviations": {"chd": "1,3-cyclohexadiene, C6H8"}, "face": "Ir(100)", "about": "Part of a network of reactions for the thermal atomic layer deposition of Ir on itself. The slab was cut from the crystal at rev-vdW-DF2's lattice (a = 3.859 Å), and is 7.7 Å thick, with its lowest 60% of atoms held. In rev-vdW-DF2 its surface energy is 22% above that of the lowest face that was tried, (111). In rev-vdW-DF2's tests of this slab with Cl, CO and an adatom, a finer k-mesh than the energies' moved an energy of adsorption by up to 0.009 eV (0.5%), a wider cell (where the site was the same) by 0.02 eV (0.9%), and more held layers by 0.06 eV (3.3%), where the percentages are of those energies' mean size. This face is as it was cut. A real clean Ir(100) takes on a denser, nearly hexagonal top layer, which many adsorbates undo, and which wasn't calculated.", "method": "Plane-wave PAW DFT in our DFT code. rev-vdW-DF2 made the structures and vibrations, from starts that learned potentials proposed, and r²SCAN+rVV10, optB88-vdW and RPBE are single points on those structures. optB88-vdW is close kin to rev-vdW-DF2, so their agreement shows little, and RPBE has no dispersion, so it binds large fragments too weakly. A star marks what is adsorbed. Each fragment is alone in its cell on a clean face, where a film that grows is crowded and rough. Energies are electronic, with no zero-point energy unless they say so. The slab is Ir80, with its lowest 48 atoms held, in a cell of 1.19 nm² by 25 Å, with a dipole correction. Its k-mesh is 2×2 shifted for structures and 3×3 shifted for energies, which are extrapolated from a Gaussian smearing of 0.2 eV. Each energy had a search for lower electronic states. rev-vdW-DF2's also tested for a magnet, and the other methods have spin only where it found one. Wavenumbers are with the slab held still, so by the reduced mass the stretch of a bond to one of its atoms is too low, by up to about half where that atom is much the lighter. Reactants and products are each at their lowest found, and apart, from runs that aren't among those timed here. Atoms count as bonded within 1.22 times the sum of their covalent radii plus 0.1 Å, and hollows of different stacking aren't told apart.", "search": "The learned potential PET-MAD began 18 scans and 40 guesses with the bonds half made, and refined the lowest, which it also tried at 24 other places. Another learned potential climbed from 32 copies of the lowest tops. DFT tried 4 of the lowest paths, and a lower one may exist. Moves between sites and conformers are taken to be faster than the step. One calculator jumped between all these structures, which is the likely cause of any warning on its trajectory's energy.", "known_errors": ["Against 15 barriers of small molecules on Ru, Rh, Ir and NiAl, derived from measurements (three are those of functionals that match molecular beams, one of them RPBE), the mean absolute error was 0.41 eV (46% of the mean size) in rev-vdW-DF2, 0.50 (55%) in r²SCAN+rVV10, 0.35 (39%) in optB88-vdW and 0.16 (18%) in RPBE. On average rev-vdW-DF2 put the 7 from the gas 0.56 eV (77%) too low, the 5 splittings on the surface 0.29 eV (31%) too low and the 3 recombinations 0.28 eV (22%) too high. In rev-vdW-DF2, 29 differences between them of over 0.2 eV (0.87 on average) were 58% off, and 86% had the right sign. So rev-vdW-DF2 missed our pass mark (0.2 eV and 25%, with differences under 50% off and 85% right in sign). RPBE met it. Trends between faces are barely tested. No measured case had a halogen, a precursor or a large ligand, or was on Mo or a silicide.", "In all 26 whole reactions that were checked against tabulated enthalpies (of metal halides, carbonyls and RuO₄), all four methods put the way from the gaseous precursor to the film too far uphill, by a mean 1.6 to 1.9 eV a molecule (47% to 57% of the mean size). Their spread doesn't show this error, and how it's shared among the steps is unknown.", "A random 162 steps were searched again on PET-MAD alone, about three times as hard and from another seed. In rev-vdW-DF2 its top was over 0.1 eV lower (about 14% of a typical barrier) in 24, and that much higher in 11. Only 10 of the lower ones were converged saddles that lead to the products, and those were at most 0.5 eV lower.", "As a test of the program alone, VASP made r²SCAN+rVV10 single points on the same structures for 1099 steps of smaller fragments without spin. Its barriers differed from our DFT code's by a mean 0.004 eV (0.6% of their mean size), and by at most 0.03."], "outcome": "The top is a saddle that was converged on DFT's forces, with a negative curvature along its mode. DFT relaxations from its two sides gave the structures before and after it. Those could stop at 0.05 eV/Å, so either may be a shelf and no true minimum.", "top_above_the_reactants_eV": {"rev-vdW-DF2": 0.85, "r²SCAN+rVV10": 0.9, "optB88-vdW": 0.87, "RPBE": 1.07, "range": "0.22 eV, 24% of their mean size (0.05 eV without RPBE)"}, "reaction_energy_eV": {"rev-vdW-DF2": -0.44, "r²SCAN+rVV10": -0.54, "optB88-vdW": -0.38, "RPBE": -0.33, "range": "0.21 eV, 50% of their mean size (0.16 eV without RPBE)", "signs": "agree"}, "rates": {"about": "By transition-state theory, at kT/h over the highest in free energy of the top and the two sides, with no tunnelling, diffusion or count of equivalent paths. Where two fragments meet, a constant is per site, and is to be multiplied by both coverages. The adsorbate's atoms vibrate harmonically on a rigid slab, with imaginary modes and those under 50 cm⁻¹ raised to that, which understates the entropy of what is loosely bound.", "°C": [200, 300, 400], "forward": {"rev-vdW-DF2_zero_point_change_to_the_top_eV": -0.17, "rev-vdW-DF2_prefactor_over_the_top_at_300_°C_per_s": "2.7e+12", "log10_rate_constant_per_s": {"rev-vdW-DF2": [5.1, 6.5, 7.4], "r²SCAN+rVV10": [4.7, 6.1, 7.1], "optB88-vdW": [5.0, 6.3, 7.3], "RPBE": [2.8, 4.5, 5.7], "range": [2.3, 2.0, 1.7], "range_without_RPBE": [0.4, 0.4, 0.3]}}, "backward": {"rev-vdW-DF2_zero_point_change_to_the_top_eV": -0.17, "rev-vdW-DF2_prefactor_over_the_top_at_300_°C_per_s": "7.3e+12", "log10_rate_constant_per_s": {"rev-vdW-DF2": [0.9, 3.0, 4.5], "r²SCAN+rVV10": [-0.7, 1.7, 3.4], "optB88-vdW": [1.4, 3.4, 4.8], "RPBE": [-0.3, 2.0, 3.7], "range": [2.1, 1.7, 1.4], "range_without_RPBE": [2.1, 1.7, 1.4]}}}, "in_rev-vdW-DF2": {"apart": {"Ir(chd)*": "Ir to 4 Ir", "O*": "O to 2 Ir", "Ir(cyclo[CH2CHCHCHCHCH])*": "Ir to 4 Ir", "OH*": "O to 2 Ir"}, "along_the_path": {"before": {"eV_against_the_top_on_the_structures_mesh": -0.81, "parting_C8–H10_Å": 1.1, "forming_H10–O16_Å": 2.46, "bonded": "Ir to 4 Ir; O to 2 Ir"}, "top": {"eV_against_the_top_on_the_structures_mesh": 0.0, "parting_C8–H10_Å": 1.36, "forming_H10–O16_Å": 1.25, "bonded": "Ir to 4 Ir; O to 2 Ir"}, "after": {"eV_against_the_top_on_the_structures_mesh": -1.22, "parting_C8–H10_Å": 2.56, "forming_H10–O16_Å": 0.98, "bonded": "Ir to 4 Ir; O to 2 Ir"}}, "at_the_top": {"bonds_to_the_slab_Å": {"Ir1–Ir(s)": [2.55, 2.58, 2.6, 2.65], "O16–Ir(s)": [2.01, 2.02]}, "own_bonds_Å": {"Ir1–C2": 2.12, "Ir1–C4": 2.21, "C2–C4": 1.44, "C4–C6": 1.42, "C6–C8": 1.42, "C8–H10": 1.36, "C8–C11": 1.52, "Ir1–C14": 2.19, "C2–C14": 1.43, "C11–C14": 1.52, "H10–O16": 1.25}, "bader_charge_e": -0.34, "bader_charges_e": {"Ir1": 0.16, "C2": -0.1, "C4": -0.1, "C6": -0.04, "C8": -0.12, "C11": 0.06, "C14": -0.08, "O16": -0.86}, "work_function_eV": {"clean": 5.81, "with_it": 4.56}, "d_band_centre_of_the_bonded_atoms_when_clean_eV": -2.02, "largest_move_of_a_slab_atom_Å": 0.12, "wavenumbers_cm-1": "1453i 49 68 74 94 103 131 161 217 263 336 355 386 427 526 538 556 617 752 820 826 844 878 916 928 966 970 983 1062 1104 1126 1168 1214 1244 1276 1306 1373 1398 1409 1413 1473 2871 2931 2972 3059 3065 3090 3103", "structure_Å": "Ir1 0.00 0.00 1.76; C2 0.16 0.41 3.83; H3 0.24 1.46 4.10; C4 -1.12 -0.22 3.64; H5 -2.04 0.36 3.72; C6 -1.19 -1.63 3.47; H7 -2.18 -2.06 3.30; C8 -0.08 -2.51 3.57; H9 -0.29 -3.45 4.10; H10 -0.06 -3.20 2.40; C11 1.29 -1.89 3.78; H12 2.04 -2.39 3.15; H13 1.62 -2.04 4.83; C14 1.29 -0.40 3.48; H15 2.27 0.08 3.45; O16 -0.05 -4.06 1.49; Ir(s) -1.44 -1.32 0.04; Ir(s) -1.44 1.41 0.04; Ir(s) 1.36 -1.35 0.02; Ir(s) 1.31 1.39 0.07; Ir(s) -1.49 -4.07 0.09; Ir(s) 1.40 -4.08 0.08"}}, "run_times": ["a search for a fragment's poses with the learned potential PET-MAD (95 atoms): 585 s on 16 vCPUs (Intel Xeon).", "a search for a step's saddles with the learned potential PET-MAD (96 atoms): 1,340 s on 16 vCPUs (AMD EPYC).", "rev-vdW-DF2 search for a saddle and its ends in our DFT code, with the learned potential PET-MAD choosing the steps, 2 runs (96 atoms): 775 to 2,349 s each on 16 vCPUs (AMD EPYC, Intel Xeon).", "rev-vdW-DF2 relaxation of a slab in our DFT code (80 atoms): 58 s on 16 vCPUs (Intel Xeon).", "rev-vdW-DF2 single point on a slab in our DFT code, with a search for lower electronic states, 3 runs (80 to 96 atoms): 29 to 641 s each on 16 vCPUs (AMD EPYC).", "r²SCAN+rVV10 single point on a slab in our DFT code, with a search for lower electronic states, 2 runs (80 to 96 atoms): 193 to 222 s each on 16 vCPUs (AMD EPYC).", "optB88-vdW single point on a slab in our DFT code, with a search for lower electronic states, 2 runs (80 to 96 atoms): 49 to 153 s each on 16 vCPUs (AMD EPYC, Intel Xeon).", "RPBE single point on a slab in our DFT code, with a search for lower electronic states, 2 runs (80 to 96 atoms): 56 to 115 s each on 16 vCPUs (AMD EPYC, Intel Xeon).", "searches for saddles and their ends with a learned potential, and not DFT (96 atoms): 34 s on one shared H100.", "rev-vdW-DF2 force constants of an adsorbate by finite differences in our DFT code, 3 runs (96 atoms): 840 to 2,759 s each on 16 vCPUs (AMD EPYC, Intel Xeon)."]}